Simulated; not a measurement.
{"material": "amorphous La₅₀Nb₂₄Zr₂₁Hf₅ oxide", "nominal_atomic_percent": {"Hf": 1.74, "La": 17.42, "Nb": 8.36, "O": 65.16, "Zr": 7.32}, "how_its_cells_were_made": "The learned potential PET-MAD-S 1.6 cooled 6 melts of about 101 atoms (starting temperature 3900 to 4400 K) at 85 to 98 K/ps, with its pressure corrected to DFT's, to 45% of their starting temperature, and then to 300 K in a few ps. VASP, in r²SCAN+rVV10 without spin, then relaxed each glass's atoms and volume at 0 K. Springs kept the hot anions from pairing. So fast a quench leaves more disorder than a real glass has, and the composition may really crystallise or unmix.", "cell": "Number 1 of 6. One cell's values scatter about the glass's.", "atoms_in_the_cell": {"Hf": 2, "La": 18, "Nb": 8, "O": 65, "Zr": 7}, "structure": {"method": "A learned potential's quench, last relaxed in r²SCAN+rVV10 by our DFT code.", "cubic_cell_side_angstrom": 11.352, "positions_angstrom": {"Hf": [[3.15, 8.54, 5.78], [8.79, 8.47, 5.76]], "La": [[5.35, 1.46, 1.2], [8.16, 8.17, 2.33], [10.63, 0.96, 9.65], [3.2, 10.79, 3.45], [0.99, 8.59, 8.38], [10.59, 5.46, 4.27], [0.13, 9.05, 0.65], [6.6, 5.8, 10.07], [8.39, 9.09, 9.25], [2.12, 0.46, 7.03], [3.43, 3.56, 4.64], [5.15, 8.87, 0.21], [6.26, 6.48, 5.53], [11.12, 10.12, 4.13], [1.07, 2.68, 1.26], [5.3, 9.67, 7.89], [3.43, 3.0, 9.67], [8.91, 1.2, 6.33]], "Nb": [[7.08, 1.09, 9.31], [3.45, 6.04, 7.74], [0.45, 2.08, 4.54], [8.97, 3.3, 1.02], [0.34, 3.71, 7.79], [5.14, 5.64, 1.91], [5.85, 3.63, 7.29], [2.64, 11.2, 10.92]], "O": [[0.9, 0.22, 0.1], [11.31, 0.63, 5.74], [4.63, 7.52, 6.9], [0.57, 0.9, 3.06], [2.14, 4.76, 8.21], [5.66, 2.06, 10.13], [3.57, 5.4, 3.01], [3.3, 0.46, 9.3], [8.68, 0.13, 8.49], [7.32, 8.43, 7.15], [7.17, 10.12, 1.12], [6.28, 8.1, 9.77], [4.93, 4.7, 8.72], [1.19, 6.6, 4.31], [6.57, 11.3, 6.77], [1.48, 9.17, 2.53], [8.39, 4.49, 11.05], [7.07, 8.69, 4.44], [2.1, 7.08, 6.87], [1.24, 3.57, 3.46], [10.66, 4.35, 0.87], [9.64, 7.43, 0.69], [5.23, 2.95, 3.04], [0.45, 7.14, 10.2], [6.39, 5.51, 3.31], [0.47, 10.77, 8.45], [5.33, 4.44, 0.55], [8.66, 4.17, 2.67], [10.25, 2.54, 7.81], [2.34, 9.32, 10.7], [6.52, 3.85, 5.51], [10.11, 2.85, 4.65], [10.64, 4.91, 9.05], [1.28, 3.03, 6.22], [3.48, 6.92, 9.44], [10.8, 5.05, 6.54], [8.62, 6.33, 5.66], [9.67, 10.38, 10.87], [8.95, 10.4, 5.31], [7.66, 1.95, 1.82], [9.76, 10.15, 2.18], [6.36, 10.77, 9.78], [8.25, 1.52, 10.71], [6.32, 7.03, 1.11], [8.82, 6.72, 9.54], [9.87, 7.97, 4.04], [4.42, 2.48, 7.2], [3.74, 8.18, 3.89], [4.38, 5.05, 6.29], [2.16, 4.44, 11.16], [2.97, 9.6, 7.61], [3.09, 1.78, 0.4], [1.76, 9.89, 5.33], [3.73, 7.0, 1.02], [3.97, 10.79, 0.93], [7.22, 2.43, 7.87], [2.63, 1.37, 4.73], [10.18, 1.79, 0.9], [1.04, 6.74, 1.29], [5.4, 11.34, 3.22], [1.19, 2.39, 9.01], [7.39, 1.34, 4.51], [10.01, 7.99, 7.4], [7.31, 5.22, 7.75], [4.58, 10.09, 5.51]], "Zr": [[6.45, 10.75, 4.84], [2.28, 7.18, 2.85], [9.28, 5.93, 7.64], [10.22, 5.89, 10.88], [2.24, 6.35, 11.05], [8.73, 0.01, 1.02], [7.1, 3.11, 3.67]]}}, "density": {"method": "The volume that VASP's r²SCAN+rVV10 gave after the learned potential's quench.", "known_error": "It was 4% from the measured density (root mean square) in 45 oxide glasses and dense films.", "g_per_cm3": 5.99}, "thermal_conductivity": {"method": "Calculated by the harmonic theory of Allen and Feldman, in r²SCAN+rVV10 without spin, by our plane-wave PAW DFT code. That relaxed the cell's atoms again at its volume, to 0.003 eV/Å, and found its force constants by perturbation theory, at 500 eV and Γ. They were interpolated to 4×4×4 wavevectors, with the long-ranged forces of the Born charges. A mode's diffusivity sums its couplings to the others by the heat flux, and we gave that sum's delta function a Gaussian's standard deviation of 0.96 meV, which is four spacings of the lower half of the modes. The modes have Bose–Einstein statistics, and the structure is frozen at every temperature. Anharmonicity, the long free paths of sound waves, any electrons' heat and a film's interfaces are left out.", "known_error": "It usually reads low, and it failed its check on films. For about 55 bulk oxide glasses at room temperature, it gave a median 0.8 of the measured value, and 0.65 to 1.1 for eight in ten. About a quarter of those were measured as diffusivities, which we multiplied by our own heat capacities. For 19 oxide and nitride films the median was 0.8 too, but that range was 0.5 to 1.6, and it predicted the changes between one laboratory's films no better than assuming none. In–Zn and In–Ga–Zn oxides read 0.45 to 0.75, and no oxide of Hf or Zr could be checked. Other temperatures are nearly unchecked, and the cold values can be much lower still, as Si₃N₄'s was at 100 K.", "at_300_k_w_per_m_k": 0.78, "along_x_y_and_z_at_300_k_w_per_m_k": [0.765, 0.772, 0.804], "by_temperature_w_per_m_k": {"100 K": 0.415, "150 K": 0.558, "200 K": 0.659, "250 K": 0.73, "300 K": 0.78, "400 K": 0.841, "500 K": 0.875, "600 K": 0.895}}, "dielectric_response": {"method": "Perturbation theory in r²SCAN+rVV10 by our DFT code, on a shifted 2×2×2 mesh, with the ions' part from the harmonic modes at Γ. One soft mode can dominate that part in a cell.", "known_error": "These weren't themselves checked against measurements. In 356 oxide cells both constants were a median 2% above those of a method in VASP, whose static constant erred by about 25% against measured oxides. That one was 1.6 to 1.8 times too high for five of nine films with much La or Zr, and only 0.4 to 0.6 of the four highest measured constants, those of Nb₂O₅, SrTa₂O₆, LaLuO₃ and a bismuth borate.", "electronic_dielectric_constant": 4.41, "static_dielectric_constant": 23.0, "mean_born_charges_e": {"Hf": 4.74, "La": 4.25, "Nb": 5.65, "O": -2.55, "Zr": 4.96}}, "run_times": ["r²SCAN+rVV10 relaxation, perturbation theory with a field and Allen–Feldman sums in our DFT code (100 atoms): 728 s on 16 vCPUs (AMD EPYC)."]}